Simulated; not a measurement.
{"formula": "Mg4VO5", "space_group": "I4/m", "property": "lattice thermal conductivity", "of": {"temperature_K": 600}, "method": {"name": "the phonons' Boltzmann equation with three-phonon, four-phonon and isotope scattering but none by spins, and wave-like tunnelling between branches, on forces from r²SCAN+U", "program": "The DFT code, phono3py 4.13 and FourPhonon 1.3, with our own scripts for the force constants", "known_error": "In our test of r²SCAN near 300 K on 44 crystals that are bonded in three dimensions, it lay typically 13% above single crystals' measured values and 50% above polycrystals', and one in ten was off by a factor of 2. None of those was a metal or a magnet, or held hydrogen."}, "notes": ["The crystal is taken as perfectly ordered, and any mixing of its elements on one kind of site, as in a solid solution, would usually lower the conductivity, and greatly if their masses differ widely.", "The conductivity is a mean over directions, for the perfect lattice as it is at 0 K, whether or not that survives to this temperature.", "The force constants were fitted to the forces in 32 randomly displaced supercells, with Born charges found by perturbation theory with PBEsol+U, on the crystal as relaxed in that, with a U of 2.4 eV on V.", "The strongest bonds set the cubic forces' share, which says little of a loosely held atom.", "The carriers' medians are weighted by the heat that each mode carries, and that of the free path needn't be the product of the other two. These medians follow whichever modes still carry the heat, so more scattering can raise them.", "Branches are counted from the lowest at each wavevector.", "The phonons' mesh has 882 wavevectors, and a listed mode's share of the heat is that of all its equivalent wavevectors together. The modes nearest Γ also stand for the longer waves that the mesh misses, so their shares, and those of the lowest frequencies, depend on the mesh.", "Tunnelling between branches is in the conductivity, and is left out of the shares of the heat and of the medians.", "The grains' walls are taken to scatter every phonon. The values by axis within one grain have the bulk crystal's tunnelling.", "An element's sites are numbered in the order in which the structure lists them.", "The heat capacity and the diffusivity too are the vibrations' alone.", "Wavevectors q are in the reciprocal axes of the conventional cell.", "The remaining notes are on the crystal's structure and ground state.", "A non-collinear magnetic order, of which none was calculated, may be lower.", "In our tests on oxides, the gap in r²SCAN with a U missed measured ones by 0.5 eV on average, and was about as often too wide as too narrow.", "r²SCAN+U can choose the wrong magnetic order, or give one to a crystal that really has none."], "caution": "The crystal's structure or ground state is in some doubt; see the notes after the results.", "values": {"conductivity_W_per_m_K": 15, "conductivity_by_axis_W_per_m_K": {"a": 15, "b": 15, "c": 15}, "isotopically_pure_conductivity_W_per_m_K": 15, "conductivity_in_100_nm_grains_W_per_m_K": 10, "conductivity_by_axis_within_one_100_nm_grain_W_per_m_K": {"a": 9.9, "b": 9.9, "c": 10}, "frequency_below_which_heat_is_carried_in_100_nm_grains_cm-1": {"50%": 190, "90%": 354}, "percent_of_heat_by_the_lowest_three_branches_in_100_nm_grains": 66, "lattice_thermal_diffusivity_mm2_per_s": 3.7, "isochoric_heat_capacity_MJ_per_m3_K": 4.04, "heat_carriers": {"median_free_path_nm": 25, "median_speed_km_per_s": 5.4, "median_lifetime_ps": 4.3, "percent_of_heat_capacity_that_carries_half_the_heat": 0.88}, "frequency_below_which_heat_is_carried_cm-1": {"50%": 142, "90%": 331}, "percent_of_heat_by_frequency_cm-1": {"0 to 50": 10, "50 to 100": 26, "100 to 150": 15, "150 to 200": 16, "200 to 250": 12, "250 to 300": 6, "300 to 350": 7, "350 to 400": 3, "over 400": 4}, "percent_of_heat_by_branch": {"1": 16, "2": 45, "3": 16, "4": 3, "5": 1, "6": 1, "7 to 30": 17}, "modes_that_carry_the_most_heat": [{"branch": 2, "at": "q = (1/7, 0, 0)", "equivalent_wavevectors": 4, "frequency_cm-1": 41, "speed_km_per_s": 5.7, "lifetime_ps": 120, "percent_of_heat": 9.3}, {"branch": 2, "at": "q = (1/7, 1/7, 0)", "equivalent_wavevectors": 4, "frequency_cm-1": 58, "speed_km_per_s": 5.7, "lifetime_ps": 64, "percent_of_heat": 4.4}, {"branch": 2, "at": "q = (0, 0, 1/9)", "equivalent_wavevectors": 2, "frequency_cm-1": 50, "speed_km_per_s": 5.7, "lifetime_ps": 81, "percent_of_heat": 4.0}, {"branch": 1, "at": "q = (0, 0, 1/9)", "equivalent_wavevectors": 2, "frequency_cm-1": 50, "speed_km_per_s": 5.7, "lifetime_ps": 81, "percent_of_heat": 4.0}, {"branch": 2, "at": "q = (1/7, 0, 1/9)", "equivalent_wavevectors": 8, "frequency_cm-1": 65, "speed_km_per_s": 5.7, "lifetime_ps": 17, "percent_of_heat": 2.6}, {"branch": 2, "at": "q = (2/7, 0, 0)", "equivalent_wavevectors": 4, "frequency_cm-1": 81, "speed_km_per_s": 5.5, "lifetime_ps": 31, "percent_of_heat": 1.7}, {"branch": 3, "at": "q = (1/7, 0, 1/9)", "equivalent_wavevectors": 8, "frequency_cm-1": 103, "speed_km_per_s": 8.9, "lifetime_ps": 4.4, "percent_of_heat": 1.6}, {"branch": 3, "at": "q = (1/7, 1/7, 1/9)", "equivalent_wavevectors": 8, "frequency_cm-1": 122, "speed_km_per_s": 8.9, "lifetime_ps": 4.3, "percent_of_heat": 1.4}], "heat_capacity_weighted_anharmonic_linewidth_percent_of_frequency": 1.9, "cubic_forces_at_classical_thermal_displacements_percent_of_harmonic": 18, "four_phonon_percent_of_heat_carrying_phonons_scattering": 12, "tunnelling_percent_of_conductivity": 6}, "structure": {"cell": {"a": 6.692, "c": 4.237}, "sites": [["Mg", "8h", 0.1995, 0.3988, 0], ["V", "2a", 0, 0, 0], ["O", "2b", 0, 0, 0.5], ["O", "8h", 0.1035, 0.6944, 0]], "relaxed_in": "r²SCAN+U (U = 1 eV on V)", "starting_structure": "a calculated one from the Alexandria database"}, "ground_state": {"method": "r²SCAN+U", "program": "dft", "energy_above_hull_meV_per_atom": 12, "magnetic_order": "antiferromagnetic"}, "notes_on_the_results": {"notes": ["The forces are those of the antiferromagnetic state that was calculated, at 0 K. Its spins then have less symmetry than the crystal, so the fit averages the force constants over their domains, and misses the harmonic forces by 0.5%. Heat that the spins carry is left out, and so is their scattering of phonons. That scattering would lower the lattice's part, above all where the spins are disordered. In our test at 300 K, MnF₂, MnO and MnTe, and NiO and Fe₂O₃ with a U, came out at 0.7 to 1.4 times their measured conductivities, but Cr₂O₃ at 3.4 times.", "The conductivity would be 20% higher without four-phonon scattering, and unchanged in the relaxation-time approximation.", "Our own correction for the longest sound waves, which phono3py's mesh samples poorly, gives 12% of the conductivity.", "Tunnelling isn't calculated again for the mean values without four-phonon scattering, with one isotope of each element and in grains, but is held at 0.90 W/(m K).", "By the fitted force constants, the lowest optical mode at Γ is 273 cm⁻¹, moving the atoms mostly along c, with 57% of its kinetic energy on V, 24% on Mg and 18% on O (13% on O1); and the lowest mode of the waves that double the cell, at q = (1/2, 1/2, 0), is 174 cm⁻¹, moving the atoms mostly perpendicular to c, with 45% of its kinetic energy on V, 29% on Mg and 25% on O (16% on O2).", "A separate calculation of its harmonic spectrum, by frozen waves, found no imaginary mode at its own wavevectors.", "The remaining notes are on the crystal's structure and ground state.", "The lowest calculated mixture of competing phases rests on the fitted energy of V, with which that metal's compounds are usually off by 0.1 eV for each of its atoms, and seldom by over 0.3. Alloys and other metal-rich compounds of V are left out in r²SCAN+U, and one of them might lower the mixture."]}, "run_times": {"this_property": ["Drawing of randomly displaced supercells: 4 s on 4 vCPUs (AMD EPYC).", "r²SCAN+U single point, 36 runs (spin-polarised): from 26 s (120 atoms, 4 k-points) to 2.8 min (200 atoms, 2×2×2 k-mesh) on 16 vCPUs (AMD EPYC), summing to 29 min.", "PBEsol+U single point (40 atoms, 3×3×3 k-mesh, spin-polarised): 9 s on 4 vCPUs (AMD EPYC).", "PBEsol+U single point (40 atoms, 96 k-points, spin-polarised): 9 s on 16 vCPUs (AMD EPYC).", "PBEsol+U relaxation (40 atoms, 3×3×3 k-mesh, spin-polarised, 5 steps): 7 s on 16 vCPUs (AMD EPYC).", "PBEsol+U single point with band energies, 2 runs (40 atoms, 96 k-points, spin-polarised): 12 s (bands at 3 k-points) and 21 s (bands at 43 k-points) on 16 vCPUs (AMD EPYC).", "PBEsol+U DFPT permittivity and Born charges with their ground state (40 atoms, 45 k-points, 96-point k-mesh for the field's response in a reduced basis, spin-polarised): 5.5 min on 32 vCPUs (AMD EPYC).", "phono3py and FourPhonon, phonon Boltzmann transport with three-phonon scattering and randomly sampled four-phonon processes, after a fit of force constants to given forces (10 atoms, 882 three-phonon q-points): 2.9 min on 16 vCPUs (Intel Xeon).", "Together these used 12 vCPU-hours."]}}